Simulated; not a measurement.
{"series": "Capture at the (0/-1) level of defects on a site of O in α-Al₂O₃", "what_changes": "the atom that is put in", "about": "These values are gathered from the members' own records, and the series may have further members that aren't given here. A pair of members is compared in the methods that have both. The methods disagree on it if two put it in opposite orders, each by more than any stated margin, and it's otherwise too close to tell if one is within that margin. Signs are counted likewise. A percentage is null where the mean size is within the margin. Agreement between methods doesn't show that they're right.", "quantities": [{"quantity": "the level above the valence band, in eV", "methods_and_checks": ["DFT, in supercells of 120 to 224 sites, with the screened hybrid HSE06, r²SCAN with 1/ε∞ of exact exchange (DD-r²SCAN), the middle-range hybrid HISS and plain r²SCAN. Each has its own band edges and its own curves, along the line between the two charges' minima. A small v is a vacancy. HSE06's levels passed their lab check, missing 55 measured ones, mostly in Si, Ge and GaN, by 0.13 eV on average (10% of the gap), while HISS's and r²SCAN's failed it. HSE06's differences within a host missed by 0.14 eV, nearly their own mean size, its only three in oxides were about 0.4 eV too shallow, and no gate oxide or silicon nitride was checked."], "members": [{"member": "v_O", "note": "-1 is never the stable charge.", "HSE06": 7.9, "DD-r²SCAN": 9.06, "HISS": 8.68, "r²SCAN": 7.08}, {"member": "C_O", "HSE06": 3.74, "DD-r²SCAN": 4.88, "HISS": 4.42, "r²SCAN": 3.01}, {"member": "N_O", "HSE06": 2.93, "DD-r²SCAN": 4.12, "HISS": 3.62, "r²SCAN": 2.22}, {"member": "F_O", "note": "0 is never the stable charge. Its own record has further notes. In F_O(-1), F has left its site.", "HSE06": 6.99, "DD-r²SCAN": 8.31, "HISS": 7.81, "r²SCAN": 6.29}, {"member": "P_O", "HSE06": 4.38, "DD-r²SCAN": 5.5, "HISS": 5.05, "r²SCAN": 3.68}, {"member": "Cl_O", "note": "0 is never the stable charge.", "HSE06": 7.24, "DD-r²SCAN": 8.58, "HISS": 8.08, "r²SCAN": 6.61}, {"member": "As_O", "HSE06": 4.64, "DD-r²SCAN": 5.73, "HISS": 5.28, "r²SCAN": 3.91}, {"member": "Br_O", "note": "0 is never the stable charge.", "HSE06": 7.23, "DD-r²SCAN": 8.57, "HISS": 8.07, "r²SCAN": 6.61}, {"member": "Te_O", "note": "-1 is never the stable charge. Its own record has further notes.", "HSE06": 7.97, "DD-r²SCAN": 9.07, "HISS": 8.75, "r²SCAN": 7.15}], "agreement": {"margin": 0.03, "all methods": {"on_each_member's_sign": {"agree": 9, "disagree": 0}, "on_each_pair's_order": {"agree": 34, "disagree": 0, "too_close_to_tell": 2}}, "DD-r²SCAN against HSE06": {"on_each_member's_sign": {"agree": 9, "disagree": 0}, "on_each_pair's_order": {"agree": 34, "disagree": 0, "too_close_to_tell": 2}, "mean_difference": 1.2, "mean_absolute_difference_as_percent_of_the_mean_size": 20.4, "mean_absolute_difference_in_changes_between_members_as_percent_of_their_mean_size": 5.3}, "HISS against HSE06": {"on_each_member's_sign": {"agree": 9, "disagree": 0}, "on_each_pair's_order": {"agree": 35, "disagree": 0, "too_close_to_tell": 1}, "mean_difference": 0.749, "mean_absolute_difference_as_percent_of_the_mean_size": 12.7, "mean_absolute_difference_in_changes_between_members_as_percent_of_their_mean_size": 4.1}, "r²SCAN against HSE06": {"on_each_member's_sign": {"agree": 9, "disagree": 0}, "on_each_pair's_order": {"agree": 35, "disagree": 0, "too_close_to_tell": 1}, "mean_difference": -0.718, "mean_absolute_difference_as_percent_of_the_mean_size": 12.2, "mean_absolute_difference_in_changes_between_members_as_percent_of_their_mean_size": 3.6}}}, {"quantity": "the mean of the two charges' relaxation energies, in eV", "methods_and_checks": ["DFT, in supercells of 120 to 224 sites, with the screened hybrid HSE06, r²SCAN with 1/ε∞ of exact exchange (DD-r²SCAN), the middle-range hybrid HISS and plain r²SCAN. Each has its own band edges and its own curves, along the line between the two charges' minima. A small v is a vacancy. These missed their lab check: 20 in HSE06, mostly in GaN, were too large by 0.17 eV on average (53% of their mean), as an offset and not a factor, though changes within a host were good to 28%."], "members": [{"member": "v_O", "note": "-1 is never the stable charge. HSE06's, DD-r²SCAN's, HISS's and r²SCAN's rest on an extended curve.", "HSE06": 1.76, "DD-r²SCAN": 1.85, "HISS": 1.88, "r²SCAN": 1.68}, {"member": "C_O", "HSE06": 1.43, "DD-r²SCAN": 1.53, "HISS": 1.54, "r²SCAN": 1.38}, {"member": "N_O", "HSE06": 1.49, "DD-r²SCAN": 1.6, "HISS": 1.61, "r²SCAN": 1.43}, {"member": "F_O", "note": "0 is never the stable charge. Its own record has further notes. In F_O(-1), F has left its site. HSE06's and r²SCAN's rest on an extended curve.", "HSE06": 2.24, "HISS": 2.51, "r²SCAN": 2.24}, {"member": "P_O", "HSE06": 1.18, "DD-r²SCAN": 1.24, "HISS": 1.24, "r²SCAN": 1.16}, {"member": "Cl_O", "note": "0 is never the stable charge. HSE06's and r²SCAN's rest on an extended curve.", "DD-r²SCAN": 1.89, "HISS": 1.95, "r²SCAN": 1.62}, {"member": "As_O", "HSE06": 1.17, "DD-r²SCAN": 1.22, "HISS": 1.23, "r²SCAN": 1.15}, {"member": "Br_O", "note": "0 is never the stable charge. r²SCAN's rests on an extended curve.", "HSE06": 1.68, "DD-r²SCAN": 1.89, "HISS": 1.95, "r²SCAN": 1.61}, {"member": "Te_O", "note": "-1 is never the stable charge. Its own record has further notes. HSE06's, DD-r²SCAN's, HISS's and r²SCAN's rest on an extended curve."}]}, {"quantity": "the classical barrier to capturing an electron, in eV, where the level is in the gap and the curves give one under 2.5", "methods_and_checks": ["DFT, in supercells of 120 to 224 sites, with the screened hybrid HSE06, r²SCAN with 1/ε∞ of exact exchange (DD-r²SCAN), the middle-range hybrid HISS and plain r²SCAN. Each has its own band edges and its own curves, along the line between the two charges' minima. A small v is a vacancy. These missed their lab check: half of 16 in HSE06 were 0.12 to 2.3 eV where the measured activation energy is under 0.09, so a high one doesn't show that the real capture is slow."], "members": [{"member": "v_O", "note": "-1 is never the stable charge. HSE06's, DD-r²SCAN's and r²SCAN's rest on an extended curve.", "DD-r²SCAN": 0.07}, {"member": "C_O"}, {"member": "N_O"}, {"member": "F_O", "note": "0 is never the stable charge. Its own record has further notes. In F_O(-1), F has left its site. r²SCAN's rests on an extended curve.", "DD-r²SCAN": 0.02}, {"member": "P_O"}, {"member": "Cl_O", "note": "0 is never the stable charge. HSE06's rests on an extended curve.", "DD-r²SCAN": 0.01, "HISS": 0.05}, {"member": "As_O"}, {"member": "Br_O", "note": "0 is never the stable charge.", "HSE06": 0.09, "DD-r²SCAN": 0.01, "HISS": 0.04}, {"member": "Te_O", "note": "-1 is never the stable charge. Its own record has further notes. HSE06's, DD-r²SCAN's, HISS's and r²SCAN's rest on an extended curve."}]}, {"quantity": "the classical barrier to capturing a hole, in eV, where the level is in the gap and the curves give one under 2.5", "methods_and_checks": ["DFT, in supercells of 120 to 224 sites, with the screened hybrid HSE06, r²SCAN with 1/ε∞ of exact exchange (DD-r²SCAN), the middle-range hybrid HISS and plain r²SCAN. Each has its own band edges and its own curves, along the line between the two charges' minima. A small v is a vacancy. These missed their lab check: half of 16 in HSE06 were 0.12 to 2.3 eV where the measured activation energy is under 0.09, so a high one doesn't show that the real capture is slow."], "members": [{"member": "v_O", "note": "-1 is never the stable charge. HSE06's is over 2.5."}, {"member": "C_O", "note": "HSE06's, DD-r²SCAN's and HISS's rest on an extended curve."}, {"member": "N_O", "note": "HSE06's, DD-r²SCAN's and r²SCAN's rest on an extended curve."}, {"member": "F_O", "note": "0 is never the stable charge. Its own record has further notes. In F_O(-1), F has left its site. HSE06's is over 2.5."}, {"member": "P_O"}, {"member": "Cl_O", "note": "0 is never the stable charge. HSE06's is over 2.5."}, {"member": "As_O", "note": "HSE06's is over 2.5."}, {"member": "Br_O", "note": "0 is never the stable charge. HSE06's is over 2.5."}, {"member": "Te_O", "note": "-1 is never the stable charge. Its own record has further notes. HSE06's is over 2.5."}]}]}